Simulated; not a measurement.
{"formula": "Ag(AsF6)F", "space_group": "Pnma", "property": "electric field gradients and quadrupole couplings", "method": {"name": "r²SCAN", "program": "dft", "known_error": "In our tests on 74 crystals, none a known magnet or with a U, 83 quadrupole couplings lay typically 10% from the measured ones, but small ones can be far off, and in four salts with nearly degenerate d orbitals Fe's Mössbauer splittings were mostly 1.6 to 3 times too large."}, "notes": ["The gradients are for atoms at rest. Vzz is the tensor's principal value of largest size. A coupling is the size of eQVzz/h, for the isotope's tabulated quadrupole moment Q (Stone, IAEA, INDC(NDS)-0833, 2021). A site's number counts its element's sites in the structure's order.", "The gradients are those of the magnetic state, whose order, uneven filling of the orbitals or slight distortion can give a site a gradient or an asymmetry that the structure's symmetry forbids. Where it makes a site's atoms differ, the largest is given. An NQR line leaves out the hyperfine field of that order, which would split it.", "The remaining notes are on the crystal's structure and ground state.", "r²SCAN can choose the wrong magnetic order, or give one to a crystal that really has none."], "caution": "The crystal's structure or ground state is in some doubt; see the notes after the results.", "values": {"sites": {"Ag": {"Vzz_1e21_V_per_m2": 18.3, "asymmetry": 0.18}, "As": {"Vzz_1e21_V_per_m2": -3.1, "asymmetry": 0.1, "Vzz_axis": "towards a neighbouring F", "isotope": "75As", "quadrupole_coupling_size_MHz": 23.3, "highest_NQR_line_MHz": 11.7}, "F1": {"Vzz_1e21_V_per_m2": 20.5, "asymmetry": 0.14}, "F2": {"Vzz_1e21_V_per_m2": 21.3, "asymmetry": 0.01}, "F3": {"Vzz_1e21_V_per_m2": 22.2, "asymmetry": 0.22}, "F4": {"Vzz_1e21_V_per_m2": 21.0, "asymmetry": 0.09}, "F5": {"Vzz_1e21_V_per_m2": 18.1, "asymmetry": 0.29}}}, "structure": {"cell": {"a": 7.645, "b": 7.052, "c": 9.775}, "sites": [["Ag", "4c", 0.1367, 0.25, 0.2425], ["As", "4c", 0.3053, 0.25, 0.5601], ["F", "4c", 0.0134, 0.25, 0.0164], ["F", "4c", 0.1035, 0.25, 0.6334], ["F", "4c", 0.3899, 0.25, 0.1839], ["F", "8d", 0.1215, 0.5747, 0.1718], ["F", "8d", 0.2397, 0.0771, 0.4412]], "relaxed_in": "r²SCAN", "starting_structure": "a measured one from the Crystallography Open Database"}, "ground_state": {"method": "r²SCAN", "program": "dft", "energy_above_hull_meV_per_atom": 0, "magnetic_order": "antiferromagnetic"}, "notes_on_the_results": {"notes": ["Among the atoms of As, Vzz lies along 2 different directions.", "By Löwdin's projections, As's p orbital along the axis of Vzz holds 0.56 electrons, and the two across it 0.56 each on average. These counts move charge from anions to cations, so they compare only between sites with like neighbours, and to about 0.03 electron. In our tests an imbalance of under 0.2 electron followed the gradient poorly.", "The remaining notes are on the crystal's structure and ground state.", "Without a U, the gap in r²SCAN of a compound with moments on an open d shell can be several times too narrow."]}, "run_times": {"this_property": ["r²SCAN single point with electric field gradients (36 atoms, 72 k-points, spin-polarised): 79 s on 16 vCPUs (AMD EPYC).", "r²SCAN single point (36 atoms, 72 k-points, spin-polarised): 95 s on 16 vCPUs (AMD EPYC).", "Together these used 46 vCPU-minutes."]}}